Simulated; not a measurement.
{"formula": "Hf8MoPt2", "space_group": "C2/m", "property": "electric field gradients and quadrupole couplings", "method": {"name": "r²SCAN", "program": "dft", "known_error": "These runs use's own PAW data, which differ from the ground state's."}, "notes": ["The gradients are for atoms at rest. Vzz is the tensor's principal value of largest size. A coupling is the size of eQVzz/h, for the isotope's tabulated quadrupole moment Q (Stone, IAEA, INDC(NDS)-0833, 2021). A site's number counts its element's sites in the structure's order.", "Spin–orbit coupling is left out, which can move the gradients at and beside Hf and Pt. In our tests it moved some heavy elements' by next to nothing, and Bi's in Bi₂Se₃ by over half.", "We haven't compared a gradient at Pt with measurement, so the known error doesn't cover it."], "caution": "Some of these results are doubtful; see the notes after them.", "structure": {"cell": {"a": 15.702, "b": 4.681, "c": 6.244, "beta": 99.29}, "sites": [["Hf", "4i", 0.0876, 0, 0.4485], ["Hf", "4i", 0.1646, 0, 0.9548], ["Hf", "4i", 0.3125, 0, 0.6918], ["Hf", "4i", 0.4707, 0, 0.2488], ["Mo", "2a", 0, 0, 0], ["Pt", "4i", 0.2961, 0, 0.2706]], "relaxed_in": "r²SCAN", "starting_structure": "a calculated one from the Alexandria database"}, "values": {"sites": {"Hf1": {"Vzz_1e21_V_per_m2": -11.1, "asymmetry": 0.52, "isotope": "177Hf", "quadrupole_coupling_size_MHz": 902, "highest_NQR_line_MHz": 188}, "Hf2": {"Vzz_1e21_V_per_m2": -15.6, "asymmetry": 0.12, "isotope": "177Hf", "quadrupole_coupling_size_MHz": 1270, "highest_NQR_line_MHz": 272}, "Hf3": {"Vzz_1e21_V_per_m2": 2.33, "asymmetry": 0.61, "isotope": "177Hf", "quadrupole_coupling_size_MHz": 190, "highest_NQR_line_MHz": 39.0}, "Hf4": {"Vzz_1e21_V_per_m2": 6.22, "asymmetry": 0.87, "isotope": "177Hf", "quadrupole_coupling_size_MHz": 507, "highest_NQR_line_MHz": 99.7}, "Mo": {"Vzz_1e21_V_per_m2": -8.36, "asymmetry": 0.82, "isotope": "95Mo", "quadrupole_coupling_size_MHz": 4.45, "highest_NQR_line_MHz": 1.21}, "Pt": {"Vzz_1e21_V_per_m2": 15.9, "asymmetry": 0.14, "Vzz_axis": "towards a neighbouring Hf"}}}, "ground_state": {"method": "r²SCAN", "program": "dft", "energy_above_hull_meV_per_atom": 81, "magnetic_order": "none"}, "notes_on_the_results": {"notes": ["By Löwdin's projections in the DFT code, Pt's d orbitals hold 8.77 electrons, and dxy + dx²−y² − (dxz + dyz)/2 − dz² is 0.00, with z along the axis of Vzz. These counts move charge from anions to cations, so they compare only between sites with like neighbours, and to about 0.03 electron. A positive imbalance makes Vzz more positive, but uneven p orbitals, which aren't counted, often outweigh it.", "The gradient at Pt is what is left of large parts that cancel.", "At Hf1, Hf2, Hf3, Hf4 and Mo, a coarser mesh of k-points may change the gradient by up to a quarter, or by 0.04 × 10²¹ V/m² where it is small.", "Where the asymmetry is near 1, Vzz's sign and axis say little."]}, "run_times": {"this_property": ["r²SCAN single point with electric field gradients (11 atoms, 864 k-points): 34 s on 16 vCPUs (Intel Xeon).", "r²SCAN single point with electric field gradients on a coarser k-mesh as a check (11 atoms, 392 k-points): 2.9 min on 4 vCPUs (Intel Xeon).", "r²SCAN single point (11 atoms, 392 k-points): 30 s on 16 vCPUs (Intel Xeon).", "Together these used 28 vCPU-minutes."]}}